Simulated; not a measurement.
{"material": "amorphous SiO₂/largely crystalline HfO₂ with an oxide layer of 75% P and 25% Sr", "family": "dipole layers between amorphous silica and largely crystalline hafnia", "design": {"dopant": "Sr", "codopant": "P", "share": 75}, "added_cations_1e14_per_cm2": {"P": 5.44, "Sr": 1.81}, "method": "Learned potentials made this structure. NEP89 quenched the two films, and PET-MAD relaxed them, and then, with every mass set to 25 u, melted the middle of the stack at 5000 K, held it at 3200 K for 4.5 ps, cooled it to 1400 K in 9 ps and then to 100 K, and relaxed it. r²SCAN at 500 eV (PAW, Γ point, dipole correction) then relaxed it for up to 12 steps, towards 0.12 eV/Å. Atoms tagged 0 stayed where the potentials put them, and those tagged 2 moved as one body. The undoped stacks' and crystalline oxides' values were calculated beforehand in the DFT code, with the same PAW files. A threshold shift is the vacuum step of a blank, which is the same stack with a layer of HfO₂, less this stack's. In trials with P alone, no chain of bonds joined the silica to the hafnia in 3 of 16 cells. The shift of such a cell is that of two separate faces with the oxide between them, and not of a bonded gate stack.", "check_against_measurements": "This method missed its check: for six elements, differences between mean shifts were 0.32 V off, where 0.25 was allowed and predicting no change gives 0.44. That supports a large change's direction, and not its size. The other quantities are unchecked. No measured shift was compared for P. Measured with Sr alone, in other stacks: the most negative of five caps of unknown dose (Kirsch et al., Applied Physics Letters, 2008), whose shifts were 0.25 to 0.6 V in size (Sivasubramani et al., VLSI Symposium 2007).", "limits": "There is no silicon channel, gate metal or fixed charge, and the layer was put at the interface by hand. The potentials have no explicit long-range electrostatics. PET-MAD's energies favour large dipoles more than r²SCAN's do, so it probably exaggerates differences between layers. The slab's free faces can set its gap. The melt's height is fixed by an assumed volume for each oxide, which the added thickness mostly repeats.", "note": "This is one small glass. Its step scatters from glass to glass by 0.6 to 1.2 V, depending on the layer, so only the mean of many is a prediction. A state's shares are as the DFT code divides it among the atoms, and another division would give other shares.", "zero_of_the_shifts": "The blank only adds HfO₂ to HfO₂, which should shift nothing, yet its vacuum step lies 0.26 ± 0.05 V from that of the stack with no layer, for an unknown cause. So the zero of these shifts is unsure by about that much, and those from the blank were mostly more negative than the measured ones.", "threshold_shift_of_all_cells_V": {"mean": -0.526, "standard_error": 0.096, "cells": 126, "mean_from_the_stack_with_no_layer": -0.262}, "r2SCAN": {"vacuum_step_hafnia_less_silica_eV": -1.273, "slab_gap_eV": 3.91, "highest_filled_state_shares": {"O": 0.94, "Si": 0.05, "Hf": 0.0, "P": 0.0, "Sr": 0.01}, "lowest_empty_state_shares": {"O": 0.39, "Si": 0.0, "Hf": 0.61, "P": 0.0, "Sr": 0.0}, "threshold_shift_V": 0.171, "largest_force_left_eV_per_angstrom": 0.048, "dopants": {"P": {"effective_coordination_number": 3.8, "oxygen_bond_angstrom": 1.538, "share_of_its_oxygens_on_Si": 0.25, "share_of_its_oxygens_on_Hf": 0.25}, "Sr": {"effective_coordination_number": 4.2, "oxygen_bond_angstrom": 2.476, "share_of_its_oxygens_on_Si": 0.12, "share_of_its_oxygens_on_Hf": 0.38}}, "Si_O_Si_bridges": 45, "oxygens_on_one_Si": 6, "O_O_bonds": 0}, "structure_from_the_learned_potentials": {"cell_angstrom": [10.5, 10.5, 30.0], "elements": "O Si O Si O O Si Si O Si O Si O O O O Si O O O O Si Si O O O Si O O O O O Si O O O O Si O O O O Si O O Si Si Si O O O Si O O Si O O O O O O Si Si O O O O O Si Si Si Si O O O O O Hf O Hf O Hf O O O O Hf O O O Hf O O O Hf Hf O O O O O Hf O O O Hf O O O O O Hf Hf Hf Hf Hf Hf O O Hf O O O O Hf Hf O Hf O O Hf O Hf O O O O Hf Hf Hf O O O O O O O O O O P P O O P O O O O O O Sr P O Sr O P P O", "tags": "1100011110000011101010000110011010101000100101000000110010011111111111001212111211112212122112111112212212221221121221222122121222221111221212111111111111111111111111111", "positions_angstrom": [[2.763, 1.529, 13.904], [6.344, 2.454, 11.041], [5.775, 4.204, 5.525], [0.482, 7.724, 6.168], [7.397, 4.171, 7.534], [2.724, 3.969, 10.035], [5.637, 10.046, 11.117], [6.503, 8.286, 13.708], [7.676, 2.983, 11.837], [7.151, 4.893, 6.088], [1.87, 5.605, 8.403], [2.647, 4.184, 8.414], [4.549, 8.046, 6.426], [10.038, 4.964, 7.399], [6.872, 2.317, 9.542], [7.44, 5.146, 10.216], [6.504, 6.412, 9.727], [0.224, 9.252, 5.624], [7.579, 7.634, 9.678], [6.677, 8.81, 7.539], [5.248, 3.635, 11.067], [1.114, 0.074, 6.076], [10.056, 5.0, 5.768], [2.691, 8.866, 8.329], [0.391, 0.531, 7.444], [1.396, 5.785, 11.652], [2.414, 4.521, 11.55], [0.072, 7.45, 7.743], [1.223, 1.496, 5.295], [10.127, 6.157, 9.885], [0.881, 0.94, 12.089], [8.544, 4.627, 5.264], [2.763, 9.691, 9.734], [0.797, 4.043, 5.288], [1.745, 3.344, 12.357], [3.434, 2.932, 5.579], [6.762, 10.01, 9.942], [5.918, 7.465, 7.057], [4.088, 4.281, 7.678], [10.306, 6.548, 5.286], [5.72, 4.812, 17.316], [8.363, 1.619, 7.629], [0.286, 5.98, 8.424], [9.296, 5.1, 12.105], [2.669, 10.062, 6.129], [7.811, 4.602, 11.737], [9.507, 0.617, 8.252], [7.537, 9.067, 8.884], [5.611, 6.534, 8.349], [2.092, 7.518, 6.116], [8.942, 9.605, 8.356], [4.738, 3.371, 6.482], [5.667, 1.096, 11.585], [10.073, 0.942, 9.777], [7.131, 2.637, 8.019], [1.788, 3.089, 7.541], [10.061, 7.56, 12.387], [5.706, 2.26, 7.252], [6.842, 6.506, 6.12], [6.574, 5.117, 12.706], [4.21, 9.538, 10.502], [0.93, 0.458, 10.562], [5.192, 5.082, 11.82], [5.328, 6.399, 10.853], [3.698, 5.094, 12.378], [1.362, 9.331, 10.549], [6.141, 7.078, 18.494], [2.337, 0.797, 9.712], [1.299, 2.042, 13.219], [10.362, 6.171, 11.482], [1.808, 2.898, 5.904], [3.081, 8.616, 6.764], [5.539, 2.636, 20.885], [1.999, 8.967, 24.732], [9.082, 0.07, 20.959], [5.5, 8.965, 24.728], [5.653, 7.866, 20.8], [0.074, 6.65, 20.58], [3.713, 5.362, 19.141], [3.75, 2.567, 24.294], [5.238, 7.304, 14.058], [3.776, 1.592, 20.65], [8.902, 2.553, 20.38], [0.543, 2.891, 19.001], [3.752, 4.037, 22.903], [7.252, 4.036, 22.912], [2.074, 4.112, 19.552], [2.008, 6.524, 24.677], [3.399, 8.259, 19.607], [0.249, 4.04, 22.916], [7.249, 2.563, 24.299], [3.83, 8.915, 15.202], [5.466, 0.108, 21.04], [8.999, 6.523, 24.684], [3.925, 6.647, 20.619], [0.226, 1.561, 20.554], [0.304, 5.389, 19.043], [0.562, 8.307, 19.564], [1.974, 5.684, 21.042], [2.003, 3.715, 24.724], [7.254, 1.31, 22.713], [5.313, 9.316, 19.386], [3.758, 6.565, 22.718], [0.242, 1.314, 22.718], [3.67, 2.909, 19.075], [5.502, 5.154, 23.2], [0.247, 9.285, 22.919], [7.253, 6.563, 22.722], [2.015, 2.777, 21.047], [3.748, 9.285, 22.912], [8.998, 3.714, 24.732], [9.219, 4.012, 18.898], [5.484, 3.967, 19.249], [3.751, 7.816, 24.305], [1.994, 9.68, 19.165], [0.249, 7.818, 24.312], [9.0, 5.155, 23.208], [3.788, 0.237, 19.175], [5.501, 1.271, 24.664], [7.25, 7.815, 24.308], [3.749, 1.31, 22.713], [7.213, 10.175, 19.167], [7.252, 9.282, 22.914], [5.501, 6.521, 24.678], [9.136, 9.464, 19.121], [0.248, 2.567, 24.302], [6.715, 2.402, 18.665], [5.501, 10.399, 23.195], [0.252, 6.566, 22.727], [8.998, 8.966, 24.736], [1.998, 10.402, 23.201], [5.497, 3.713, 24.725], [7.21, 6.483, 20.527], [8.717, 7.743, 20.065], [9.091, 3.764, 17.039], [9.034, 5.447, 21.132], [1.998, 1.275, 24.669], [8.998, 10.402, 23.202], [7.163, 1.41, 20.415], [2.003, 5.156, 23.202], [2.423, 9.517, 17.154], [8.996, 1.272, 24.675], [1.934, 0.175, 21.003], [5.486, 5.296, 21.029], [2.697, 3.092, 15.901], [8.743, 9.078, 17.005], [6.967, 9.105, 15.051], [3.798, 0.787, 16.049], [7.829, 7.411, 13.341], [8.365, 0.593, 15.538], [8.372, 9.619, 15.623], [9.334, 7.505, 13.793], [7.403, 4.905, 19.315], [2.872, 6.573, 14.817], [3.76, 9.83, 16.5], [6.066, 9.168, 12.433], [0.22, 2.43, 14.272], [9.401, 8.936, 14.514], [9.855, 6.421, 14.636], [4.995, 9.508, 17.305], [0.212, 0.264, 18.923], [7.11, 2.7, 16.119], [6.105, 6.302, 17.124], [4.959, 2.542, 14.795], [0.512, 4.333, 15.542], [7.238, 6.504, 16.21], [4.083, 7.317, 15.127], [3.552, 2.151, 15.12], [4.718, 6.935, 16.494]]}, "structure_after_r2SCAN": {"cell_angstrom": [10.5, 10.5, 30.0], "elements": "O Si O Si O O Si Si O Si O Si O O O O Si O O O O Si Si O O O Si O O O O O Si O O O O Si O O O O Si O O Si Si Si O O O Si O O Si O O O O O O Si Si O O O O O Si Si Si Si O O O O O Hf O Hf O Hf O O O O Hf O O O Hf O O O Hf Hf O O O O O Hf O O O Hf O O O O O Hf Hf Hf Hf Hf Hf O O Hf O O O O Hf Hf O Hf O O Hf O Hf O O O O Hf Hf Hf O O O O O O O O O O P P O O P O O O O O O Sr P O Sr O P P O", "tags": "1100011110000011101010000110011010101000100101000000110010011111111111001212111211112212122112111112212212221221121221222122121222221111221212111111111111111111111111111", "positions_angstrom": [[2.433, 1.472, 13.894], [6.302, 2.468, 11.014], [5.775, 4.204, 5.525], [0.482, 7.724, 6.168], [7.397, 4.171, 7.534], [2.717, 3.956, 10.018], [5.59, 10.086, 11.007], [6.371, 8.265, 13.528], [7.602, 2.981, 11.87], [7.151, 4.893, 6.088], [1.87, 5.605, 8.403], [2.647, 4.184, 8.414], [4.549, 8.046, 6.426], [10.038, 4.964, 7.399], [6.902, 2.342, 9.546], [7.407, 5.168, 10.242], [6.467, 6.426, 9.747], [0.224, 9.252, 5.624], [7.534, 7.659, 9.716], [6.677, 8.81, 7.539], [5.219, 3.655, 10.995], [1.114, 0.074, 6.076], [10.056, 5.0, 5.768], [2.691, 8.866, 8.329], [0.391, 0.531, 7.444], [1.326, 5.719, 11.653], [2.351, 4.463, 11.529], [0.072, 7.45, 7.743], [1.223, 1.496, 5.295], [10.082, 6.108, 9.865], [0.686, 0.857, 12.079], [8.544, 4.627, 5.264], [2.705, 9.71, 9.711], [0.797, 4.043, 5.288], [1.653, 3.238, 12.224], [3.434, 2.932, 5.579], [6.73, 10.072, 9.854], [5.918, 7.465, 7.057], [4.088, 4.281, 7.678], [10.306, 6.548, 5.286], [5.396, 4.837, 16.874], [8.363, 1.619, 7.629], [0.286, 5.98, 8.424], [9.235, 5.08, 12.125], [2.669, 10.062, 6.129], [7.744, 4.6, 11.758], [9.507, 0.617, 8.252], [7.537, 9.067, 8.884], [5.611, 6.534, 8.349], [2.092, 7.518, 6.116], [8.942, 9.605, 8.356], [4.738, 3.371, 6.482], [5.593, 1.119, 11.519], [10.026, 0.96, 9.767], [7.131, 2.637, 8.019], [1.788, 3.089, 7.541], [9.982, 7.548, 12.282], [5.706, 2.26, 7.252], [6.842, 6.506, 6.12], [6.488, 5.088, 12.718], [4.163, 9.575, 10.427], [0.854, 0.43, 10.554], [5.12, 5.065, 11.805], [5.271, 6.392, 10.854], [3.632, 5.015, 12.369], [1.306, 9.315, 10.507], [5.753, 7.063, 18.109], [2.262, 0.811, 9.728], [1.046, 2.038, 13.135], [10.303, 6.126, 11.459], [1.808, 2.898, 5.904], [3.081, 8.616, 6.764], [5.237, 2.624, 20.437], [1.687, 8.934, 24.281], [8.796, 0.049, 20.538], [5.187, 8.932, 24.277], [5.334, 7.839, 20.416], [-0.233, 6.619, 20.129], [3.393, 5.34, 18.69], [3.438, 2.534, 23.843], [5.038, 7.344, 13.759], [3.472, 1.571, 20.209], [8.584, 2.52, 19.96], [0.204, 2.892, 18.57], [3.44, 4.004, 22.452], [6.939, 4.003, 22.461], [1.764, 4.076, 19.093], [1.696, 6.491, 24.226], [3.084, 8.239, 19.186], [-0.064, 4.007, 22.464], [6.936, 2.53, 23.848], [3.666, 9.06, 14.8], [5.152, 0.101, 20.614], [8.686, 6.49, 24.232], [3.604, 6.615, 20.17], [-0.078, 1.543, 20.112], [-0.002, 5.397, 18.568], [0.258, 8.306, 19.175], [1.66, 5.64, 20.588], [1.69, 3.683, 24.273], [6.941, 1.278, 22.262], [5.022, 9.28, 19.007], [3.445, 6.532, 22.267], [-0.071, 1.281, 22.266], [3.364, 2.88, 18.648], [5.19, 5.121, 22.749], [-0.066, 9.252, 22.467], [6.94, 6.53, 22.27], [1.698, 2.753, 20.594], [3.436, 9.252, 22.46], [8.685, 3.681, 24.281], [8.89, 4.027, 18.53], [5.166, 3.952, 18.806], [3.438, 7.783, 23.854], [1.697, 9.662, 18.728], [-0.063, 7.786, 23.861], [8.687, 5.122, 22.757], [3.493, 0.21, 18.75], [5.188, 1.238, 24.213], [6.937, 7.782, 23.857], [3.436, 1.277, 22.261], [6.915, 10.138, 18.775], [6.939, 9.25, 22.463], [5.188, 6.488, 24.227], [8.862, 9.443, 18.757], [-0.065, 2.534, 23.851], [6.407, 2.388, 18.218], [5.188, 10.366, 22.744], [-0.061, 6.533, 22.275], [8.685, 8.933, 24.285], [1.685, 10.369, 22.75], [5.184, 3.68, 24.274], [6.886, 6.468, 20.103], [8.414, 7.695, 19.637], [8.734, 3.834, 16.67], [8.736, 5.392, 20.663], [1.685, 1.242, 24.218], [8.685, 10.37, 22.751], [6.848, 1.395, 19.964], [1.69, 5.123, 22.751], [2.182, 9.576, 16.712], [8.683, 1.239, 24.224], [1.634, 0.15, 20.557], [5.162, 5.268, 20.581], [2.409, 3.115, 15.808], [8.57, 9.128, 16.683], [6.796, 9.184, 14.806], [3.736, 0.884, 15.871], [7.713, 7.406, 13.169], [8.184, 0.686, 15.248], [8.196, 9.717, 15.331], [9.201, 7.565, 13.651], [7.059, 4.9, 18.888], [2.552, 6.819, 14.292], [3.561, 9.884, 16.156], [6.027, 9.169, 12.256], [-0.082, 2.549, 14.074], [9.228, 9.052, 14.23], [9.697, 6.564, 14.6], [4.759, 9.434, 16.948], [-0.068, 0.256, 18.493], [6.828, 2.755, 15.698], [5.71, 6.339, 16.712], [4.598, 2.712, 14.514], [0.228, 4.406, 15.397], [6.817, 6.632, 15.794], [3.792, 7.441, 14.716], [3.275, 2.214, 14.988], [4.286, 6.933, 16.109]]}, "run_times": ["melt and quench of 2 cells with the learned potential PET-MAD, 64 runs (169 atoms): 3,320 to 8,867 s each on 4 vCPUs (AMD EPYC).", "r²SCAN relaxation, 127 runs (169 atoms): 142 to 1,340 s each on 16 vCPUs (AMD EPYC, Intel Xeon).", "HSE06 single point, 4 runs (169 atoms): 420 to 1,516 s each on 16 vCPUs (AMD EPYC, Intel Xeon)."]}